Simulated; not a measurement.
{"formula": "CsSrCuI4", "space_group": "P2_1/m", "property": "relaxed structure and formation energy", "method": {"name": "r²SCAN+rVV10", "program": "our DFT code"}, "notes": ["A learned potential took the relaxation's first steps, and DFT finished it. No distortion of lower symmetry was looked for, except any that an order of spins or orbitals brings, so the crystal may be unstable against one.", "The values with spin–orbit coupling rest on a further run, with no atom moved. All the others leave it out. In our tests on six compounds, our DFT code and VASP differed by 0.01 eV per atom on average in the coupling's effect on the formation energy.", "The hull is built from a list of measured and predicted phases of these elements, in the same method. Most of those were relaxed by a learned potential and then loosely by DFT, which in a few left the potential's cell as it was.", "In our tests the cohesive energies of 22 transition metals missed by 0.4 eV per atom on average, and a compound carries its elements' errors in proportion.", "A label such as I1 counts that element's sites, in the structure's order.", "The formation energy is relative to bcc Cs, fcc Sr (ferromagnetic in r²SCAN+rVV10, unlike the real metal; the moments lower that metal by about 8 meV per Sr atom), fcc Cu and solid I₂.", "Our list of phases has no other structure of this formula, so none was compared.", "r²SCAN binds monovalent Cu in halides too weakly against divalent Cu and the metal, by 0.3 to 0.5 eV for each Cu atom in our tests against measurement. So it makes the real CuCl, CuBr and CuI unstable, and halides with less Cu too stable.", "r²SCAN+rVV10 puts Cu's and Ag's filled d levels too high, so such a compound's gap is typically 1 to 2 eV too narrow, and can close."], "values": {"formation_energy_eV_per_atom": -1.406, "energy_above_hull_meV_per_atom": 15, "cohesive_energy_eV_per_atom": 3.22, "band_gap_eV": 3.14, "gap_is_direct": false, "least_direct_gap_eV": 3.18, "density_g_per_cm3": 4.75, "volume_Å3_per_atom": 39.51, "magnetic_order": "none", "formation_energy_with_spin_orbit_eV_per_atom": -1.39, "band_gap_with_spin_orbit_eV": 3.06, "least_direct_gap_with_spin_orbit_eV": 3.06, "dimensions_of_bonding": 3, "is_polar": false, "nearest_neighbours_Å": {"Cu–I": 2.59, "Sr–I": 3.22, "Cs–I": 3.68}, "neighbours": {"Cs": "9 I at 3.68 to 4.15 Å and 1 Cu at 3.98 Å", "Sr": "6 I at 3.22 to 3.40 Å [SrI₆ trigonal prism]", "Cu": "4 I (2 at 2.59 and 2 at 2.62 Å) [CuI₄ tetrahedron, angles 106 to 116°]", "I1": "1 Cu at 2.59 Å, 1 Sr at 3.22 Å and 1 Cs at 3.68 Å", "I2": "1 Cu at 2.59 Å, 1 Sr at 3.34 Å and 4 Cs (1 at 3.97, 1 at 4.13 and 2 at 4.15 Å)", "I3": "1 Cu at 2.62 Å, 2 Sr at 3.31 and 3.40 Å and 2 Cs at 3.85 and 4.01 Å"}, "shortest_distances_of_other_pairs_Å": {"Sr–Cu": 3.75}, "lowest_mixture_of_other_formulas": [{"formula": "CsSr2I5", "space_group": "P2_1/c", "share_of_atoms": 0.571, "formation_energy_eV_per_atom": -1.937, "structure_is_from": "the Materials Project"}, {"formula": "Cs3Cu2I5", "space_group": "Pnma", "share_of_atoms": 0.238, "formation_energy_eV_per_atom": -1.163, "structure_is_from": "the Materials Project"}, {"formula": "Cu4I5", "space_group": "I-4", "share_of_atoms": 0.171, "formation_energy_eV_per_atom": -0.215, "structure_is_from": "OQMD"}, {"formula": "Cu", "share_of_atoms": 0.019}], "energy_above_that_mixture_meV_per_atom": 15}, "structure": {"cell": {"a": 7.144, "b": 8.016, "c": 10.205, "beta": 108.86}, "sites": [["Cs", "2e", 0.1811, 0.25, 0.4441], ["Sr", "2e", 0.67, 0.25, 0.9432], ["Cu", "2e", 0.1152, 0.25, 0.8172], ["I", "2e", 0.1447, 0.25, 0.0766], ["I", "2e", 0.7595, 0.25, 0.6411], ["I", "4f", 0.3125, 0.5103, 0.7786]], "relaxed_in": "r²SCAN+rVV10", "before_relaxation": {"source": "a calculated one from the Alexandria database", "space_group": "P2_1/m", "cell": {"a": 7.384, "b": 8.181, "c": 10.513, "beta": 110.23}, "sites": [["Cs", "2e", 0.1835, 0.25, 0.4452], ["Sr", "2e", 0.6733, 0.25, 0.9434], ["Cu", "2e", 0.1165, 0.25, 0.8232], ["I", "2e", 0.1398, 0.25, 0.078], ["I", "2e", 0.7601, 0.25, 0.6503], ["I", "4f", 0.3108, 0.5064, 0.786]]}}, "notes_on_the_results": {"notes": ["Through its 6 I, Sr shares edges with 2 Sr and 2 Cu, and corners with 2 Cu. Through its 4 I, Cu shares edges with 2 Sr, and corners with 2 Sr. That count leaves out Cs.", "No moments survive from a start with parallel spins.", "The band gap is indirect, from the zone-boundary point k = (0.5, 0, −0.5) to Γ. The least direct gap lies at Γ. Here k is in the reciprocal axes of the conventional cell."], "on_the_method": {"known_error": "On compounds with a large volume per atom in our tests, it missed measured formation enthalpies by 0.06 eV per atom and volumes by 1.7% on average. Its competing phases and elements may have used any of our builds. Put on one zero, their energies agreed within 0.13 meV per atom in nine of ten, but about one magnetic run in fifty ended in another state."}}, "run_times": {"relaxation_and_ground_state": ["The learned potential PET-MAD, first guess at the structure, which DFT may not use (14 atoms): 16 s on 4 vCPUs (Intel Xeon).", "Our DFT code, r²SCAN+rVV10 single point (14 atoms, 24 k-points, spin-polarised): 21 s on 16 vCPUs (Intel Xeon).", "Our DFT code, r²SCAN+rVV10 single point (14 atoms, 12 k-points): 16 s on 4 vCPUs (Intel Xeon).", "Our DFT code, r²SCAN+rVV10 relaxation, 2 runs (14 atoms): 23 s (24 k-points, 7 steps) and 23 s (72 k-points, 2 steps) on 16 vCPUs (Intel Xeon).", "Our DFT code, r²SCAN+rVV10 single point with band energies, 3 runs (14 atoms, 24 k-points): from 8 s (bands at 21 k-points) to 25 s (bands at 51 k-points) on 16 vCPUs, summing to 43 s.", "Our DFT code, r²SCAN+rVV10+SOC single point with band energies (14 atoms, 12 k-points, bands at 12 k-points): 37 s on 16 vCPUs (Intel Xeon).", "Together these used 41 vCPU-minutes."]}}